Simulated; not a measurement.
{"formula": "KLiO", "space_group": "Cmce", "property": "electronic permittivity and Born charges", "method": {"name": "HSE06 perturbation theory, with the ions held, on the structure from r²SCAN", "program": "dft", "known_error": "In our tests of HSE06 on 19 crystals without moments, the electronic permittivity was typically 2% from the measured one, and at worst 35% too low."}, "notes": ["The indices and the reflectance, at normal incidence, hold well below the gap and above the vibrations, and the polarisability is by Clausius and Mossotti's relation. A single permittivity is a mean over directions, and the single index and the reflectance follow from the mean electronic permittivity. The principal indices are listed lowest first, and the birefringence is their spread.", "Tensors have x along a and y in the plane of a and b, and a Born tensor is that of the atom at its site's listed position, with a row for each direction of the field.", "The structure's stability wasn't tested in HSE06.", "The remaining notes are on the crystal's structure and ground state.", "The gap in r²SCAN is typically 20 to 30% too narrow, by our tests."], "values": {"electronic_permittivity": 2.73, "refractive_index": 1.65, "principal_refractive_indices": [1.618, 1.622, 1.711], "birefringence": 0.093, "reflectance_below_the_gap": 0.06, "electronic_polarisability_Å3_per_formula_unit": 3.8, "electronic_permittivity_tensor": [[2.93, 0, 0], [0, 2.63, 0], [0, 0, 2.62]], "born_charges_e": [{"site": "K", "mean": 1.09, "tensor": [[1.15, 0, 0], [0, 1.06, -0.02], [0, 0, 1.05]]}, {"site": "Li", "mean": 0.84, "tensor": [[0.6, 0, 0], [0, 0.95, 0], [0, 0, 0.95]]}, {"site": "O", "mean": -1.92, "tensor": [[-1.75, 0, 0], [0, -2.01, -0.01], [0, -0.02, -2.0]]}]}, "structure": {"cell": {"a": 8.586, "b": 6.357, "c": 6.392}, "sites": [["K", "8d", 0.1771, 0, 0], ["Li", "8f", 0, 0.1249, 0.3739], ["O", "8f", 0, 0.1699, 0.6668]], "relaxed_in": "r²SCAN", "starting_structure": "a calculated one from the Materials Project"}, "ground_state": {"method": "r²SCAN", "program": "dft", "energy_above_hull_meV_per_atom": 8, "magnetic_order": "none"}, "run_times": {"this_property": ["HSE06 single point (12 atoms, 16 k-points): 9 s on 16 vCPUs (AMD EPYC).", "HSE06 DFPT permittivity and Born charges with their ground state (12 atoms, 16 k-points, further k-points of its own for the field's response): 31 s on 16 vCPUs (AMD EPYC).", "Together these used 11 vCPU-minutes."]}}